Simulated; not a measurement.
{"material": "amorphous Sr₀.₈Si₀.₂O₁.₂ on InP", "family": "amorphous insulators on silicon, germanium and other cubic channels", "design": {"channel": "InP", "host": "Sr", "guest": "Si", "share": 0.2, "nitrogen": 0}, "what": "one cell of amorphous Sr₀.₈Si₀.₂O₁.₂", "formula": "Sr36O54Si9", "method": "Quenched from the melt with the learned potential PET-MAD, which also gave the vibrations, and relaxed with its cell in r²SCAN (our DFT code). The gap with vibrations is from one snapshot, so its difference from the gap at rest is noisy. A gap is at Γ. It passes over one filled level for every 20 anions, and up to as many empty ones that are spread over fewer than ten atoms. Our DFT code is version 0.2.0, and VASP is version 6.6.1, in our patched build r10. PET-MAD gives forces in two ways, as the gradient of its energy and by a quicker direct prediction, which needn't agree with it. This cell was quenched with the gradient, and the glasses in the method's own check against measurements with the direct forces. The optical permittivity is from r²SCAN in VASP.", "check_against_measurements": {"summary": "This method failed its check, against internal photoemission from one group on 12 channels and photoemission from seven groups on silicon. Between channels, a change in the insulator's conduction edge over the channel's valence edge was 0.68 eV off (root mean square), where 0.5 was allowed and predicting no change gives 0.70. A change of insulator was 0.69 eV off for electrons, against 0.64, and 0.87 for holes, against 0.92. Without silica, both were about twice as far off as predicting no change. Against internal photoemission, the conduction edges of insulators other than silica lay 0.5 eV too low on silicon, on average, and 0.5 eV too high on germanium. Barriers for holes were 0.7 eV too high on average, and Al₂O₃'s and HfO₂'s on silicon 0.9 to 2.3 eV too high. Nine of the alloy channels weren't compared, SiGe among them. The channel's gap, which the barrier for electrons subtracts, is unchecked, as are the density, the permittivity and the bonds.", "properties": {}}, "caveats": ["By our own rule, a cell is partly crystallised if its cations' strongest Bragg peak is over half a perfect crystal's. Glassy ones have 0.15 to 0.4 of it, and some lie between.", "The hybrid's gaps of these glasses can miss those of real films by about 2 eV either way. Silica's is 9.9 eV against a measured 8.9 (Afanas'ev and Stesmans, 2000)."], "quench_ps": 13.8, "partly_crystallised": false, "density_g_cm3": 3.986, "optical_permittivity_zz": 2.935, "gap_ev": {"r2scan": 3.098, "hse06": 4.065, "dielectric_dependent_pbe0": 5.571, "dielectric_dependent_pbe0_with_vibrations": 5.32}, "cations": {"Si": {"anions_around": 4.0, "median_bond_angstrom": 1.639}, "Sr": {"anions_around": 5.556, "median_bond_angstrom": 2.521}}, "largest_force_left_ev_angstrom": 0.019, "structure_from_learned_potential": {"lattice_angstrom": [[12.101, 0.0, 0.0], [0.0, 12.101, 0.0], [0.0, 0.0, 12.101]], "sites_fractional": [["O", 0.1959, 0.3294, 0.9586], ["Si", 0.4607, 0.8582, 0.7536], ["Sr", 0.015, 0.3619, 0.7626], ["O", 0.1495, 0.8254, 0.9138], ["O", 0.0811, 0.467, 0.1615], ["Sr", 0.7646, 0.9149, 0.7693], ["O", 0.7446, 0.3583, 0.9096], ["Si", 0.6053, 0.1842, 0.4683], ["Sr", 0.0296, 0.9899, 0.0913], ["O", 0.2209, 0.1603, 0.5189], ["Sr", 0.6941, 0.7052, 0.3062], ["O", 0.7608, 0.7358, 0.9182], ["Sr", 0.3554, 0.2633, 0.4226], ["O", 0.6887, 0.1097, 0.7937], ["O", 0.2149, 0.894, 0.1107], ["Sr", 0.1365, 0.5228, 0.978], ["O", 0.9809, 0.2789, 0.2845], ["O", 0.1009, 0.0982, 0.2525], ["Sr", 0.8473, 0.1633, 0.6067], ["O", 0.5505, 0.2934, 0.9944], ["Sr", 0.5327, 0.1032, 0.9174], ["Sr", 0.8938, 0.4392, 0.2062], ["O", 0.8411, 0.8284, 0.2537], ["O", 0.5983, 0.5057, 0.983], ["Sr", 0.8314, 0.9377, 0.4158], ["O", 0.3199, 0.9304, 0.3726], ["O", 0.1365, 0.874, 0.635], ["O", 0.7044, 0.3642, 0.1308], ["Sr", 0.8644, 0.6577, 0.544], ["Sr", 0.633, 0.3023, 0.739], ["Si", 0.4732, 0.5999, 0.3859], ["Sr", 0.3464, 0.765, 0.22], ["O", 0.4072, 0.5891, 0.5033], ["O", 0.489, 0.7351, 0.3726], ["O", 0.6566, 0.021, 0.0678], ["O", 0.4903, 0.1342, 0.5166], ["O", 0.54, 0.9989, 0.2514], ["Sr", 0.7798, 0.5475, 0.8375], ["O", 0.7205, 0.5483, 0.6463], ["O", 0.6866, 0.0822, 0.4307], ["O", 0.5877, 0.817, 0.1236], ["Sr", 0.8169, 0.1581, 0.9324], ["Si", 0.2108, 0.2073, 0.9034], ["O", 0.9593, 0.1075, 0.4186], ["Sr", 0.001, 0.715, 0.2846], ["Sr", 0.1513, 0.28, 0.1518], ["Si", 0.9767, 0.1444, 0.2903], ["O", 0.2238, 0.409, 0.4688], ["Sr", 0.0707, 0.2935, 0.4771], ["Sr", 0.7488, 0.4316, 0.4846], ["O", 0.4108, 0.5537, 0.2751], ["Sr", 0.5129, 0.9375, 0.4408], ["O", 0.9913, 0.8182, 0.4806], ["O", 0.4076, 0.8088, 0.6396], ["Sr", 0.3012, 0.9632, 0.9321], ["Sr", 0.217, 0.5128, 0.3034], ["O", 0.1941, 0.6998, 0.3309], ["O", 0.0324, 0.7716, 0.0853], ["O", 0.9339, 0.9726, 0.6292], ["O", 0.1704, 0.2057, 0.7757], ["Sr", 0.3261, 0.0545, 0.2165], ["Sr", 0.7919, 0.8644, 0.0703], ["O", 0.92, 0.3527, 0.5861], ["Sr", 0.9586, 0.743, 0.8894], ["O", 0.7148, 0.7885, 0.4912], ["Si", 0.557, 0.9486, 0.1284], ["O", 0.594, 0.541, 0.3927], ["Sr", 0.2797, 0.7691, 0.4877], ["Si", 0.0042, 0.8571, 0.6101], ["Sr", 0.0449, 0.0408, 0.7927], ["Si", 0.161, 0.7869, 0.0458], ["Sr", 0.5668, 0.7097, 0.9497], ["Sr", 0.2428, 0.7205, 0.7715], ["O", 0.3409, 0.172, 0.904], ["O", 0.5895, 0.8199, 0.7582], ["O", 0.6744, 0.2605, 0.5547], ["Sr", 0.3496, 0.1495, 0.6757], ["Sr", 0.5074, 0.3845, 0.2158], ["O", 0.2685, 0.5316, 0.8041], ["O", 0.4401, 0.3273, 0.7196], ["Sr", 0.6894, 0.1476, 0.2296], ["O", 0.9286, 0.1922, 0.7855], ["O", 0.4013, 0.7958, 0.8593], ["O", 0.9038, 0.9653, 0.9274], ["O", 0.4342, 0.9886, 0.7706], ["Si", 0.6526, 0.3824, 0.0056], ["Sr", 0.3244, 0.4603, 0.6284], ["O", 0.9465, 0.7675, 0.6926], ["O", 0.2397, 0.681, 0.0589], ["O", 0.9744, 0.5406, 0.8668], ["Sr", 0.3907, 0.3888, 0.8978], ["O", 0.8594, 0.5697, 0.3532], ["O", 0.3343, 0.2678, 0.228], ["Sr", 0.582, 0.6845, 0.5946], ["Sr", 0.1448, 0.0047, 0.4468], ["O", 0.4432, 0.9755, 0.0623], ["O", 0.8857, 0.0955, 0.2034], ["O", 0.1437, 0.114, 0.9772], ["O", 0.5774, 0.2616, 0.3592]]}, "structure_after_r2scan": {"lattice_angstrom": [[12.33, 0.356, -0.272], [0.356, 11.952, -0.116], [-0.272, -0.116, 12.09]], "sites_fractional": [["O", 0.1648, 0.3256, 0.9547], ["Si", 0.4578, 0.8691, 0.7395], ["Sr", 0.0216, 0.361, 0.7672], ["O", 0.1426, 0.8244, 0.9132], ["O", 0.0711, 0.4758, 0.1757], ["Sr", 0.7467, 0.9205, 0.7777], ["O", 0.7135, 0.351, 0.9012], ["Si", 0.6133, 0.1885, 0.4701], ["Sr", 0.0316, 0.9828, 0.0887], ["O", 0.2216, 0.1641, 0.5067], ["Sr", 0.7002, 0.705, 0.3125], ["O", 0.7601, 0.7445, 0.9178], ["Sr", 0.3587, 0.2573, 0.4206], ["O", 0.6725, 0.103, 0.8154], ["O", 0.2189, 0.8877, 0.1069], ["Sr", 0.1183, 0.5257, 0.9918], ["O", 0.9675, 0.2781, 0.276], ["O", 0.0965, 0.098, 0.2482], ["Sr", 0.8677, 0.1691, 0.594], ["O", 0.5271, 0.3235, 0.0038], ["Sr", 0.5203, 0.1118, 0.9327], ["Sr", 0.8819, 0.4457, 0.2051], ["O", 0.847, 0.8181, 0.2579], ["O", 0.6142, 0.5261, 0.9949], ["Sr", 0.8402, 0.9322, 0.4209], ["O", 0.3254, 0.9377, 0.3603], ["O", 0.1556, 0.8785, 0.6184], ["O", 0.7034, 0.3531, 0.126], ["Sr", 0.8806, 0.6563, 0.5521], ["Sr", 0.6117, 0.2758, 0.7328], ["Si", 0.4846, 0.6009, 0.3929], ["Sr", 0.35, 0.7629, 0.2221], ["O", 0.421, 0.5935, 0.5092], ["O", 0.4931, 0.7371, 0.377], ["O", 0.6486, 0.0216, 0.0745], ["O", 0.5069, 0.1451, 0.5282], ["O", 0.53, 0.0113, 0.2473], ["Sr", 0.7705, 0.5417, 0.8453], ["O", 0.741, 0.5639, 0.6494], ["O", 0.6937, 0.0831, 0.4297], ["O", 0.6046, 0.8167, 0.138], ["Sr", 0.8136, 0.1652, 0.9349], ["Si", 0.1981, 0.1972, 0.9135], ["O", 0.9607, 0.1065, 0.4119], ["Sr", 0.0098, 0.702, 0.2861], ["Sr", 0.1368, 0.28, 0.153], ["Si", 0.9722, 0.142, 0.2838], ["O", 0.2327, 0.4133, 0.465], ["Sr", 0.0772, 0.3069, 0.4618], ["Sr", 0.7599, 0.4361, 0.4936], ["O", 0.4211, 0.5511, 0.2825], ["Sr", 0.5179, 0.9445, 0.4384], ["O", 0.0006, 0.8058, 0.4776], ["O", 0.4409, 0.86, 0.6057], ["Sr", 0.2986, 0.9511, 0.9238], ["Sr", 0.2319, 0.5124, 0.2996], ["O", 0.2057, 0.705, 0.3297], ["O", 0.0429, 0.761, 0.0821], ["O", 0.944, 0.9621, 0.627], ["O", 0.1685, 0.1792, 0.7825], ["Sr", 0.3227, 0.0536, 0.2021], ["Sr", 0.7942, 0.8696, 0.078], ["O", 0.9375, 0.3523, 0.5818], ["Sr", 0.9512, 0.7438, 0.8865], ["O", 0.7265, 0.7941, 0.4977], ["Si", 0.5576, 0.9468, 0.1321], ["O", 0.6073, 0.5462, 0.4052], ["Sr", 0.3005, 0.7777, 0.4871], ["Si", 0.0269, 0.8513, 0.6036], ["Sr", 0.0343, 0.0319, 0.8004], ["Si", 0.1659, 0.7802, 0.0422], ["Sr", 0.5686, 0.725, 0.9512], ["Sr", 0.208, 0.7112, 0.7639], ["O", 0.3278, 0.1719, 0.9355], ["O", 0.5824, 0.8212, 0.7691], ["O", 0.6863, 0.2646, 0.5554], ["Sr", 0.3368, 0.1418, 0.6714], ["Sr", 0.4979, 0.3758, 0.2095], ["O", 0.2357, 0.5173, 0.7929], ["O", 0.4202, 0.3163, 0.726], ["Sr", 0.6925, 0.1487, 0.2318], ["O", 0.9207, 0.1948, 0.7865], ["O", 0.3809, 0.7892, 0.8087], ["O", 0.8988, 0.9623, 0.9277], ["O", 0.43, 0.9961, 0.7857], ["Si", 0.6408, 0.3907, 0.0067], ["Sr", 0.3283, 0.4678, 0.6256], ["O", 0.0035, 0.7542, 0.6923], ["O", 0.2482, 0.6709, 0.0512], ["O", 0.9605, 0.5361, 0.8769], ["Sr", 0.3568, 0.3832, 0.8971], ["O", 0.8618, 0.5664, 0.3622], ["O", 0.3213, 0.2771, 0.2267], ["Sr", 0.5969, 0.6961, 0.5936], ["Sr", 0.1508, 0.0041, 0.435], ["O", 0.4467, 0.9532, 0.053], ["O", 0.8841, 0.0879, 0.1959], ["O", 0.1352, 0.108, 0.9857], ["O", 0.5734, 0.2623, 0.3606]]}, "run_times": ["r²SCAN and HSE06 on the channel's crystal in our DFT code (8 atoms): 28 s on 16 vCPUs (AMD EPYC).", "melt and quench of the insulator on the channel with PET-MAD, 10 runs (243 atoms): 553 to 802 s each on 16 vCPUs (Intel Xeon).", "r²SCAN relaxation of the stack in our DFT code, 10 runs (243 atoms): 340 to 906 s each on 16 vCPUs (AMD EPYC, Intel Xeon).", "melt, quench and vibrations of the glass with PET-MAD, on its energy's gradient, 6 runs (99 atoms): 2,998 to 3,094 s each on 4 vCPUs (AMD EPYC).", "r²SCAN relaxation of the glass in our DFT code, 6 runs (99 atoms): 210 to 465 s each on 16 vCPUs (AMD EPYC, Intel Xeon).", "levels of the glass in our DFT code, once with HSE06 and twice with dielectric-dependent PBE0, 6 runs (99 atoms): 215 to 635 s each on 16 vCPUs (AMD EPYC, Intel Xeon)."]}